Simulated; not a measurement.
{"formula": "Sc6MoSb2", "space_group": "P-62m", "property": "optical response and colour of a metal", "method": {"name": "r²SCAN", "program": "dft", "known_error": "In our tests on 21 metals, its reflectance near 633 nm missed the measured one by 4 percentage points in the median, but by 19 to 28 in copper, TiN and AuAl₂, and in an earlier test by 38 in VN."}, "notes": ["The spectrum is that of independent particles, without local fields or spin–orbit coupling. The free electrons' damping isn't calculated, but taken as 0.1 eV. The transitions between bands are smeared by 0.1 eV, and their lifetimes, which would smooth peaks and dips, are left out.", "A reflectance is a flat surface's at normal incidence, and the colour is that of its mirror reflection in daylight. They and ε are means over polarisations. The film is free-standing and has that mean ε, and the sunlight is AM1.5G. The sphere is far smaller than the wavelength, and a value for a range is a mean over photon energy. The dip is the lowest clear local minimum from 390 to 750 nm, and its place is only rough.", "The lowest plasmon is taken as the first energy at which ε₁ rises through zero with an ε₂ under 2, or under 5 if that zero is sharp. The strongest peak of energy loss can lie far higher. Over 8 eV ε₁ often grazes zero, so the plasmon can be many eV wide, and another zero could have counted. Its energy hasn't been tested against measurement."], "values": {"unscreened_plasma_energy_of_free_electrons_eV": 1.22, "least_unscreened_plasma_energy_over_polarisations_eV": 1.02, "polarisation_of_plasmon_and_onset": "across c", "lowest_plasmon_eV": 14.69, "interband_onset_eV": null, "reflectance_percent": {"450 nm": 43, "550 nm": 43, "633 nm": 54, "650 nm": 56}, "permittivity_at_633_nm": {"ε1": -1.7, "ε2": 19}, "dip_in_reflectance": {"wavelength_nm": 450, "reflectance_percent": 43}, "interband_ε2": {"0.5 eV": 49, "0.75 eV": 36, "1 eV": 26, "1.25 eV": 25, "1.5 eV": 25, "2 eV": 18, "3 eV": 15, "5 eV": 7.2}, "plasmonic_quality_−ε1/ε2_at_633_nm": 0.09, "colour_CIELAB": {"L*": 74, "a*": 6, "b*": 3, "C*": 7}, "sunlight_absorbed_by_an_opaque_piece_percent": 48, "daylight_through_a_10_nm_film_percent": 31, "width_of_hyperbolic_range_eV": 0.0, "absorption_of_a_small_sphere_in_water_um2_per_um3": {"400 to 700 nm": 15, "700 to 1350 nm": 4.3}, "mean_interband_ε2_from_800_to_2500_nm": 30}, "structure": {"cell": {"a": 7.618, "c": 4.084}, "sites": [["Sc", "3f", 0.398, 0, 0], ["Sc", "3g", 0.7629, 0, 0.5], ["Mo", "1a", 0, 0, 0], ["Sb", "2d", "1/3", "2/3", 0.5]], "relaxed_in": "r²SCAN", "starting_structure": "a guess, made by putting other elements into another crystal's structure, and relaxing or resizing it with learned potentials"}, "ground_state": {"method": "r²SCAN", "program": "dft", "energy_above_hull_meV_per_atom": 0, "magnetic_order": "none"}, "notes_on_the_results": {"notes": ["The free electrons' plasma energy is 1.22 eV (1.3 across c and 1.0 along c). The plasmon is given for light polarised across c, where the crystal conducts best. That polarisation's ε₁ first rises through zero at 2.17 eV, but with an ε₂ of 14 that is too damped to count as a plasmon. The lowest zero that is sharp, or has little loss, is the plasmon at 14.69 eV.", "For light polarised across c, the ε₂ of the transitions between bands is already over 1 at 0.3 eV, the lowest energy that is looked at, so no onset is given. A clear window, in which it stays under 1 just above the plasmon, is looked for only where the plasmon lies under 5 eV.", "At 633 nm, depending on the polarisation, it reflects 53% across c and 57% along c, a contrast of 4 points.", "The absorption of a small sphere of it in water has no strong, clear peak between 0.5 and 5 eV, but rises to 66 μm² per μm³ by 5 eV. The sphere's plasmon needs ε₁ near −3.5 and a small ε₂.", "From 3.73 eV to 4.13 eV, ε₁ is negative for one polarisation and positive for another, and that is the widest of several such stretches. But to count as hyperbolic it has to be larger in size than ε₂ in both, and no such range is 0.05 eV wide. Within that stretch it comes nearest at 4.02 eV, where ε is 2.3 + 12i across c and −2.0 + 11i along c."]}, "run_times": {"this_property": ["r²SCAN single point with independent-particle optics (9 atoms, 396 k-points, 93 empty bands, k·p interpolation between the k-points): 57 min on 4 vCPUs (AMD EPYC)."]}}